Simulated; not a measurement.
{"formula": "Ti4VPd3", "space_group": "P4/mmm", "property": "magnetic ground state among collinear orders", "method": {"name": "r²SCAN", "program": "dft", "known_error": "On metals of V to Ni other than oxides and halides in our tests, it told rightly whether a magnet has a net moment or is an antiferromagnet in 82 of 96, made strong magnets' net moments 14% too large on average, and gave moments to 13 of 22 that have no magnetic order. Its competing phases and elements may have used any of our builds. Put on one zero, their energies agreed within 0.13 meV per atom in nine of ten, but about one magnetic run in fifty ended in another state."}, "notes": ["The moments are spins alone, and a site's is that within a sphere whose radius is about 0.4 of its atom's shortest bond.", "A label such as Ti1 counts that element's sites, in the structure's order.", "Plain r²SCAN's moments in the antiferromagnetic metals that we tested were about right where the measured ones are large, but 1 to 2 μB too high where those are about 2 μB or less. Plain r²SCAN also gives moments, small or large, to many metals that have no magnetic order."], "caution": "Some of these results are doubtful; see the notes after them.", "values": {"magnetic_order": "antiferromagnetic", "kind_of_order_is_decided_in_this_method": false, "net_moment_μB_per_formula_unit": 0.0, "site_moments_μB": {"Ti1": [0.04, -0.04], "Ti2": [0.74, -0.74], "V": [0.47, -0.47]}, "list_of_orders": [{"order": "the ground state's order (spins opposed in none of the Ti2–Ti2 pairs at 2.95 Å, all at 3.67 Å and none at 4.18 Å)", "energy_meV_per_magnetic_atom": -0.3}, {"order": "parallel spins (0.1 μB on V)", "energy_meV_per_magnetic_atom": 0}, {"order": "another order (no moment on V)", "energy_meV_per_magnetic_atom": 1.4}, {"order": "spins opposed in none of the Ti2–Ti2 pairs at 2.95 Å, all at 3.67 Å and none at 4.18 Å (no moment on V)", "energy_meV_per_magnetic_atom": 2.4}]}, "structure": {"cell": {"a": 2.955, "c": 14.151}, "sites": [["Ti", "2g", 0, 0, 0.1154], ["Ti", "2g", 0, 0, 0.3705], ["V", "1c", 0.5, 0.5, 0], ["Pd", "1d", 0.5, 0.5, 0.5], ["Pd", "2h", 0.5, 0.5, 0.2389]], "relaxed_in": "r²SCAN", "starting_structure": "a calculated one from the Alexandria database"}, "ground_state": {"method": "r²SCAN", "program": "dft", "energy_above_hull_meV_per_atom": 44}, "notes_on_the_results": {"notes": ["By their coarse meshes of k-points, the list's energies can be several meV off.", "The magnetic order is undecided, since the lowest states are too close to rank with confidence. One of them has a net moment of 2.5 μB per formula unit, and the values are for another. Spins are parallel out to 2.95 Å, and opposed in all of the Ti2–Ti2 pairs at 3.67 Å and in none at 4.18 Å. The spins form (001) layers 3.7 to 5.2 Å apart, three up and three down.", "This is the lowest state found from 15 collinear starts. The list's distances and energies, per magnetic atom, are from rougher runs with fewer k-points, on the structure relaxed from parallel spins. With the full k-points, and relaxed only where that promised a gain, this state lies 1.0 meV per magnetic atom below parallel spins. Relaxing this order promised next to no gain, so its structure is the one to which the parallel start relaxed. The list leaves out further states, from +6.1 up. The atoms that count as magnetic here are half of the Ti and all of the V."]}}